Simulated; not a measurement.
{"series": "Core levels after adsorption of ZrCl4 on metals with adsorbed O", "what_changes": "the metal, with its usual cover of O", "about": "These values are gathered from the members' own records, and the series may have further members that aren't given here. A pair of members is compared in the methods that have both. The methods disagree on it if two put it in opposite orders, each by more than any stated margin, and it's otherwise too close to tell if one is within that margin. Signs are counted likewise. A percentage is null where the mean size is within the margin. Agreement between methods doesn't show that they're right.", "quantities": [{"quantity": "Zr 3d5/2 binding energy from the Fermi level, in eV", "methods_and_checks": ["Plane-wave PAW DFT in VASP 6.6.1, as the difference of total energies with and without a core hole, corrected on a surface for the hole's periodic images. Each functional takes the same structure, which r²SCAN+rVV10 in our DFT code relaxed, mostly from a learned potential's proposal. Each element's binding energies are tied to one measured line, so the functionals' agreement on their size shows little, and it's their changes between members that test them. The runs have a frozen core, and on our test molecules r²SCAN's 2p shifts of Al, Si, P and S were on average 6 to 7% larger than all-electron PySCF's, by up to 0.6 eV, and some metals' were off by as large a share or more. A small shift whose initial- and final-state parts nearly cancel can be off by a larger one. A member with unlike atoms of an element gives the sort that its note names. Unless the quantity names an element, that atom can be of another element from one member to the next, as the one that binds comes first. Outside metals each face has its own zero, its vacuum level, so a change of binding energy between faces includes that of their potentials, and spectra wouldn't show it as it stands. Members can differ in their site and coverage, and their own records have the known errors."], "members": [{"member": "Ru(0001), with a quarter layer of O in hcp hollows (2×2)", "note": "3d5/2 of Zr in ZrCl4, bonded to 4 Cl, and to O and Ru of the surface; its sort is unchecked against measurements", "r²SCAN": 180.94, "RPBE": 180.74, "PBEsol": 180.64}, {"member": "Ir(111), with a quarter layer of O in fcc hollows (2×2)", "note": "3d5/2 of Zr in ZrCl4, bonded to 4 Cl, and to O and Ir of the surface; its sort is unchecked against measurements", "r²SCAN": 181.04, "RPBE": 180.85, "PBEsol": 180.74}], "agreement": {"margin": 0.1, "all methods": {"on_each_member's_sign": {"agree": 2, "disagree": 0}, "on_each_pair's_order": {"agree": 0, "disagree": 0, "too_close_to_tell": 1}}, "RPBE against r²SCAN": {"on_each_member's_sign": {"agree": 2, "disagree": 0}, "on_each_pair's_order": {"agree": 0, "disagree": 0, "too_close_to_tell": 1}, "mean_difference": -0.195, "mean_absolute_difference_as_percent_of_the_mean_size": 0.1, "mean_absolute_difference_in_changes_between_members_as_percent_of_their_mean_size": null}, "PBEsol against r²SCAN": {"on_each_member's_sign": {"agree": 2, "disagree": 0}, "on_each_pair's_order": {"agree": 0, "disagree": 0, "too_close_to_tell": 1}, "mean_difference": -0.3, "mean_absolute_difference_as_percent_of_the_mean_size": 0.2, "mean_absolute_difference_in_changes_between_members_as_percent_of_their_mean_size": null}}}, {"quantity": "shift from free ZrCl4's Zr bonded to 4 Cl, in eV", "methods_and_checks": ["Plane-wave PAW DFT in VASP 6.6.1, as the difference of total energies with and without a core hole, corrected on a surface for the hole's periodic images. Each functional takes the same structure, which r²SCAN+rVV10 in our DFT code relaxed, mostly from a learned potential's proposal. Each element's binding energies are tied to one measured line, so the functionals' agreement on their size shows little, and it's their changes between members that test them. The runs have a frozen core, and on our test molecules r²SCAN's 2p shifts of Al, Si, P and S were on average 6 to 7% larger than all-electron PySCF's, by up to 0.6 eV, and some metals' were off by as large a share or more. A small shift whose initial- and final-state parts nearly cancel can be off by a larger one. A member with unlike atoms of an element gives the sort that its note names. Unless the quantity names an element, that atom can be of another element from one member to the next, as the one that binds comes first. Outside metals each face has its own zero, its vacuum level, so a change of binding energy between faces includes that of their potentials, and spectra wouldn't show it as it stands. Members can differ in their site and coverage, and their own records have the known errors."], "members": [{"member": "Ru(0001), with a quarter layer of O in hcp hollows (2×2)", "note": "3d5/2 of Zr in ZrCl4, bonded to 4 Cl, and to O and Ru of the surface; counted from free ZrCl4's Zr bonded to 4 Cl; its sort is unchecked against measurements", "r²SCAN": -3.2, "RPBE": -3.24, "PBEsol": -3.01}, {"member": "Ir(111), with a quarter layer of O in fcc hollows (2×2)", "note": "3d5/2 of Zr in ZrCl4, bonded to 4 Cl, and to O and Ir of the surface; counted from free ZrCl4's Zr bonded to 4 Cl; its sort is unchecked against measurements", "r²SCAN": -2.59, "RPBE": -2.68, "PBEsol": -2.48}], "agreement": {"margin": 0.1, "all methods": {"on_each_member's_sign": {"agree": 2, "disagree": 0}, "on_each_pair's_order": {"agree": 1, "disagree": 0}}, "RPBE against r²SCAN": {"on_each_member's_sign": {"agree": 2, "disagree": 0}, "on_each_pair's_order": {"agree": 1, "disagree": 0}, "mean_difference": -0.065, "mean_absolute_difference_as_percent_of_the_mean_size": 2.2, "mean_absolute_difference_in_changes_between_members_as_percent_of_their_mean_size": 8.2}, "PBEsol against r²SCAN": {"on_each_member's_sign": {"agree": 2, "disagree": 0}, "on_each_pair's_order": {"agree": 1, "disagree": 0}, "mean_difference": 0.15, "mean_absolute_difference_as_percent_of_the_mean_size": 5.2, "mean_absolute_difference_in_changes_between_members_as_percent_of_their_mean_size": 13.1}}}, {"quantity": "Cl 2p3/2 binding energy from the Fermi level, in eV", "methods_and_checks": ["Plane-wave PAW DFT in VASP 6.6.1, as the difference of total energies with and without a core hole, corrected on a surface for the hole's periodic images. Each functional takes the same structure, which r²SCAN+rVV10 in our DFT code relaxed, mostly from a learned potential's proposal. Each element's binding energies are tied to one measured line, so the functionals' agreement on their size shows little, and it's their changes between members that test them. The runs have a frozen core, and on our test molecules r²SCAN's 2p shifts of Al, Si, P and S were on average 6 to 7% larger than all-electron PySCF's, by up to 0.6 eV, and some metals' were off by as large a share or more. A small shift whose initial- and final-state parts nearly cancel can be off by a larger one. A member with unlike atoms of an element gives the sort that its note names. Unless the quantity names an element, that atom can be of another element from one member to the next, as the one that binds comes first. Outside metals each face has its own zero, its vacuum level, so a change of binding energy between faces includes that of their potentials, and spectra wouldn't show it as it stands. Members can differ in their site and coverage, and their own records have the known errors."], "members": [{"member": "Ru(0001), with a quarter layer of O in hcp hollows (2×2)", "note": "2p3/2 of Cl in ZrCl4, bonded to Zr, and to 2 Ru of the surface; its sort is unchecked against measurements", "r²SCAN": 198.83, "RPBE": 198.84, "PBEsol": 198.87}, {"member": "Ir(111), with a quarter layer of O in fcc hollows (2×2)", "note": "2p3/2 of Cl in ZrCl4, bonded to Zr, and to Ir of the surface; its sort is unchecked against measurements", "r²SCAN": 198.22, "RPBE": 198.29, "PBEsol": 198.33}], "agreement": {"margin": 0.1, "all methods": {"on_each_member's_sign": {"agree": 2, "disagree": 0}, "on_each_pair's_order": {"agree": 1, "disagree": 0}}, "RPBE against r²SCAN": {"on_each_member's_sign": {"agree": 2, "disagree": 0}, "on_each_pair's_order": {"agree": 1, "disagree": 0}, "mean_difference": 0.04, "mean_absolute_difference_as_percent_of_the_mean_size": 0.0, "mean_absolute_difference_in_changes_between_members_as_percent_of_their_mean_size": 9.8}, "PBEsol against r²SCAN": {"on_each_member's_sign": {"agree": 2, "disagree": 0}, "on_each_pair's_order": {"agree": 1, "disagree": 0}, "mean_difference": 0.075, "mean_absolute_difference_as_percent_of_the_mean_size": 0.0, "mean_absolute_difference_in_changes_between_members_as_percent_of_their_mean_size": 11.5}}}, {"quantity": "shift from free ZrCl4's Cl bonded to Zr, in eV", "methods_and_checks": ["Plane-wave PAW DFT in VASP 6.6.1, as the difference of total energies with and without a core hole, corrected on a surface for the hole's periodic images. Each functional takes the same structure, which r²SCAN+rVV10 in our DFT code relaxed, mostly from a learned potential's proposal. Each element's binding energies are tied to one measured line, so the functionals' agreement on their size shows little, and it's their changes between members that test them. The runs have a frozen core, and on our test molecules r²SCAN's 2p shifts of Al, Si, P and S were on average 6 to 7% larger than all-electron PySCF's, by up to 0.6 eV, and some metals' were off by as large a share or more. A small shift whose initial- and final-state parts nearly cancel can be off by a larger one. A member with unlike atoms of an element gives the sort that its note names. Unless the quantity names an element, that atom can be of another element from one member to the next, as the one that binds comes first. Outside metals each face has its own zero, its vacuum level, so a change of binding energy between faces includes that of their potentials, and spectra wouldn't show it as it stands. Members can differ in their site and coverage, and their own records have the known errors."], "members": [{"member": "Ru(0001), with a quarter layer of O in hcp hollows (2×2)", "note": "2p3/2 of Cl in ZrCl4, bonded to Zr, and to 2 Ru of the surface; counted from free ZrCl4's Cl bonded to Zr; its sort is unchecked against measurements", "r²SCAN": -1.96, "RPBE": -2.04, "PBEsol": -1.84}, {"member": "Ir(111), with a quarter layer of O in fcc hollows (2×2)", "note": "2p3/2 of Cl in ZrCl4, bonded to Zr, and to Ir of the surface; counted from free ZrCl4's Cl bonded to Zr; its sort is unchecked against measurements", "r²SCAN": -2.07, "RPBE": -2.13, "PBEsol": -1.95}], "agreement": {"margin": 0.1, "all methods": {"on_each_member's_sign": {"agree": 2, "disagree": 0}, "on_each_pair's_order": {"agree": 0, "disagree": 0, "too_close_to_tell": 1}}, "RPBE against r²SCAN": {"on_each_member's_sign": {"agree": 2, "disagree": 0}, "on_each_pair's_order": {"agree": 0, "disagree": 0, "too_close_to_tell": 1}, "mean_difference": -0.07, "mean_absolute_difference_as_percent_of_the_mean_size": 3.5, "mean_absolute_difference_in_changes_between_members_as_percent_of_their_mean_size": 18.2}, "PBEsol against r²SCAN": {"on_each_member's_sign": {"agree": 2, "disagree": 0}, "on_each_pair's_order": {"agree": 1, "disagree": 0}, "mean_difference": 0.12, "mean_absolute_difference_as_percent_of_the_mean_size": 6.0, "mean_absolute_difference_in_changes_between_members_as_percent_of_their_mean_size": 0.0}}}, {"quantity": "shift from the substrate's own line, of a surface atom that the species has changed, in eV", "methods_and_checks": ["Plane-wave PAW DFT in VASP 6.6.1, as the difference of total energies with and without a core hole, corrected on a surface for the hole's periodic images. Each functional takes the same structure, which r²SCAN+rVV10 in our DFT code relaxed, mostly from a learned potential's proposal. Each element's binding energies are tied to one measured line, so the functionals' agreement on their size shows little, and it's their changes between members that test them. The runs have a frozen core, and on our test molecules r²SCAN's 2p shifts of Al, Si, P and S were on average 6 to 7% larger than all-electron PySCF's, by up to 0.6 eV, and some metals' were off by as large a share or more. A small shift whose initial- and final-state parts nearly cancel can be off by a larger one. A member with unlike atoms of an element gives the sort that its note names. Unless the quantity names an element, that atom can be of another element from one member to the next, as the one that binds comes first. Outside metals each face has its own zero, its vacuum level, so a change of binding energy between faces includes that of their potentials, and spectra wouldn't show it as it stands. Members can differ in their site and coverage, and their own records have the known errors."], "members": [{"member": "Ru(0001), with a quarter layer of O in hcp hollows (2×2)", "note": "3d5/2 of surface Ru bonded to 9 Ru, and to Cl of the species; its sort is unchecked against measurements", "r²SCAN": -0.31, "RPBE": -0.28, "PBEsol": -0.25}, {"member": "Ir(111), with a quarter layer of O in fcc hollows (2×2)", "note": "4f7/2 of surface Ir bonded to 9 Ir, and to Cl of the species; its sort is unchecked against measurements", "r²SCAN": -0.34, "RPBE": -0.34, "PBEsol": -0.32}], "agreement": {"margin": 0.1, "all methods": {"on_each_member's_sign": {"agree": 2, "disagree": 0}, "on_each_pair's_order": {"agree": 0, "disagree": 0, "too_close_to_tell": 1}}, "RPBE against r²SCAN": {"on_each_member's_sign": {"agree": 2, "disagree": 0}, "on_each_pair's_order": {"agree": 0, "disagree": 0, "too_close_to_tell": 1}, "mean_difference": 0.015, "mean_absolute_difference_as_percent_of_the_mean_size": 4.6, "mean_absolute_difference_in_changes_between_members_as_percent_of_their_mean_size": null}, "PBEsol against r²SCAN": {"on_each_member's_sign": {"agree": 2, "disagree": 0}, "on_each_pair's_order": {"agree": 0, "disagree": 0, "too_close_to_tell": 1}, "mean_difference": 0.04, "mean_absolute_difference_as_percent_of_the_mean_size": 12.3, "mean_absolute_difference_in_changes_between_members_as_percent_of_their_mean_size": null}}}]}